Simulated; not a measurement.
{"material": "amorphous Ta₇₄Te₂₆ oxide", "nominal_atomic_percent": {"O": 70.33, "Ta": 21.96, "Te": 7.72}, "how_its_cells_were_made": "The learned potential PET-MAD-S 1.6 cooled 6 melts of about 100 atoms (starting temperature 4000 to 4400 K) at 88 to 96 K/ps, with its pressure corrected to DFT's, to 45% of their starting temperature, and then to 300 K in a few ps. VASP, in r²SCAN+rVV10 without spin, then relaxed each glass's atoms and volume at 0 K. Springs kept the hot anions from pairing. So fast a quench leaves more disorder than a real glass has, and the composition may really crystallise or unmix.", "cell": "Number 1 of 6. One cell's values scatter about the glass's.", "atoms_in_the_cell": {"O": 71, "Ta": 22, "Te": 8}, "structure": {"method": "A learned potential's quench, last relaxed in r²SCAN+rVV10 by our DFT code.", "cubic_cell_side_angstrom": 11.316, "positions_angstrom": {"O": [[2.22, 3.49, 1.43], [0.18, 2.05, 7.84], [1.88, 8.44, 5.9], [4.45, 10.4, 6.34], [1.56, 0.73, 2.08], [9.79, 10.33, 0.49], [8.24, 7.09, 7.93], [3.32, 7.66, 3.04], [7.04, 1.28, 1.91], [6.15, 9.17, 8.78], [10.04, 1.13, 2.47], [1.65, 3.8, 6.52], [8.84, 1.83, 0.13], [9.4, 8.89, 2.96], [3.31, 4.08, 4.58], [8.1, 7.02, 4.75], [7.89, 0.35, 4.97], [1.33, 6.01, 5.8], [7.54, 9.82, 6.78], [6.01, 6.18, 3.44], [7.59, 5.75, 10.48], [1.18, 4.13, 8.93], [10.97, 9.96, 5.46], [2.76, 1.57, 6.03], [0.62, 8.18, 3.48], [1.18, 2.93, 3.66], [1.35, 9.78, 8.4], [4.96, 6.74, 0.91], [7.78, 7.03, 1.41], [0.26, 5.03, 11.22], [5.88, 1.15, 6.08], [10.54, 7.62, 0.59], [3.13, 4.67, 10.46], [5.92, 8.53, 5.23], [5.77, 5.76, 6.39], [11.28, 0.26, 9.72], [4.75, 4.27, 2.62], [7.5, 4.15, 1.6], [5.9, 10.69, 3.66], [10.22, 3.63, 2.08], [6.42, 4.02, 8.6], [10.61, 3.07, 5.5], [3.25, 5.85, 7.85], [6.09, 3.56, 5.1], [3.81, 6.55, 5.28], [3.83, 8.66, 10.58], [8.57, 2.07, 7.05], [5.52, 4.36, 10.99], [10.34, 5.38, 4.47], [8.4, 10.92, 9.38], [9.29, 4.06, 8.97], [2.71, 0.49, 8.17], [8.35, 4.69, 6.67], [5.7, 10.79, 11.05], [10.45, 7.55, 6.21], [0.73, 7.26, 8.24], [8.35, 8.5, 10.36], [2.12, 2.01, 9.85], [2.88, 10.69, 4.13], [4.53, 9.49, 1.79], [10.02, 9.33, 8.06], [4.27, 0.71, 1.67], [1.45, 5.61, 3.47], [3.84, 3.29, 8.21], [2.07, 9.47, 1.26], [7.37, 9.72, 1.45], [5.38, 6.41, 8.89], [8.23, 2.72, 3.88], [1.87, 6.81, 0.88], [10.76, 5.08, 7.09], [0.26, 2.28, 0.21]], "Ta": [[7.85, 5.21, 8.65], [7.44, 2.1, 5.51], [8.18, 9.07, 8.4], [1.58, 3.64, 10.85], [2.96, 10.78, 2.26], [10.09, 3.16, 7.35], [8.83, 8.56, 0.86], [0.64, 4.33, 4.89], [6.55, 5.53, 0.76], [9.33, 6.13, 5.83], [5.04, 4.99, 4.63], [0.2, 2.16, 2.07], [4.68, 4.66, 9.3], [6.29, 10.65, 5.53], [9.57, 0.34, 10.58], [3.42, 7.91, 1.12], [2.21, 2.42, 7.79], [8.55, 2.6, 2.02], [2.08, 7.21, 4.39], [6.04, 11.07, 1.73], [0.26, 8.83, 7.08], [1.3, 5.6, 7.71]], "Te": [[3.37, 3.01, 2.95], [4.62, 7.09, 7.09], [0.16, 6.19, 1.41], [2.7, 10.97, 6.07], [1.79, 11.1, 9.72], [10.93, 9.79, 3.57], [6.8, 7.89, 3.7], [5.73, 8.95, 10.59]]}}, "density": {"method": "The volume that VASP's r²SCAN+rVV10 gave after the learned potential's quench.", "known_error": "It was 4% from the measured density (root mean square) in 45 oxide glasses and dense films.", "g_per_cm3": 7.03}, "thermal_conductivity": {"method": "Calculated by the harmonic theory of Allen and Feldman, in r²SCAN+rVV10 without spin, by our plane-wave PAW DFT code. That relaxed the cell's atoms again at its volume, to 0.003 eV/Å, and found its force constants by perturbation theory, at 500 eV and Γ. They were interpolated to 4×4×4 wavevectors, with the long-ranged forces of the Born charges. A mode's diffusivity sums its couplings to the others by the heat flux, and we gave that sum's delta function a Gaussian's standard deviation of 1 meV, which is four spacings of the lower half of the modes. The modes have Bose–Einstein statistics, and the structure is frozen at every temperature. Anharmonicity, the long free paths of sound waves, any electrons' heat and a film's interfaces are left out.", "known_error": "It usually reads low, and it failed its check on films. For about 55 bulk oxide glasses at room temperature, it gave a median 0.8 of the measured value, and 0.65 to 1.1 for eight in ten. About a quarter of those were measured as diffusivities, which we multiplied by our own heat capacities. For 19 oxide and nitride films the median was 0.8 too, but that range was 0.5 to 1.6, and it predicted the changes between one laboratory's films no better than assuming none. In–Zn and In–Ga–Zn oxides read 0.45 to 0.75, and no oxide of Hf or Zr could be checked. Other temperatures are nearly unchecked, and the cold values can be much lower still, as Si₃N₄'s was at 100 K.", "at_300_k_w_per_m_k": 0.596, "along_x_y_and_z_at_300_k_w_per_m_k": [0.613, 0.586, 0.589], "by_temperature_w_per_m_k": {"100 K": 0.309, "150 K": 0.417, "200 K": 0.496, "250 K": 0.553, "300 K": 0.596, "400 K": 0.652, "500 K": 0.685, "600 K": 0.705}}, "dielectric_response": {"method": "Perturbation theory in r²SCAN+rVV10 by our DFT code, on a shifted 2×2×2 mesh, with the ions' part from the harmonic modes at Γ. One soft mode can dominate that part in a cell.", "known_error": "These weren't themselves checked against measurements. In 356 oxide cells both constants were a median 2% above those of a method in VASP, whose static constant erred by about 25% against measured oxides. That one was 1.6 to 1.8 times too high for five of nine films with much La or Zr, and only 0.4 to 0.6 of the four highest measured constants, those of Nb₂O₅, SrTa₂O₆, LaLuO₃ and a bismuth borate.", "electronic_dielectric_constant": 4.41, "static_dielectric_constant": 21.2, "mean_born_charges_e": {"O": -2.47, "Ta": 6.38, "Te": 4.38}}, "run_times": ["r²SCAN+rVV10 relaxation, perturbation theory with a field and Allen–Feldman sums in our DFT code (101 atoms): 604 s on 16 vCPUs (AMD EPYC)."]}